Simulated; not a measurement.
{"formula": "C6H18Cl4P2Re", "space_group": "P2_1/c", "property": "band gap", "method": {"name": "HSE06, without phonons or spin–orbit coupling", "program": "dft", "known_error": "In our one test on a magnet of a 4d or 5d metal HSE06's gap was about 2 eV wider than the measured one, and in 44 magnetic insulators of 3d metals it missed by 0.7 eV on average."}, "notes": ["The least direct gap is taken within one spin.", "Excitations within a partly filled d shell can absorb light far below this gap.", "Spin–orbit coupling, which is left out, may change this gap.", "Coordinates of k are in the reciprocal axes of the conventional cell.", "The remaining notes are on the crystal's structure and ground state.", "The magnetic orders were compared without spin–orbit coupling, which is strong on Re, and can change which is lowest.", "r²SCAN+rVV10 can choose the wrong magnetic order, or give one to a crystal that really has none."], "caution": "The crystal's structure or ground state is in some doubt; see the notes after the results.", "values": {"band_gap_eV": 2.58, "gap_type": "between opposite spins", "valence_top_at": "zone-boundary point k = (0.5, 0, 0)", "conduction_bottom_at": "zone-boundary point k = (0.5, 0, 0)", "least_direct_gap_eV": 3.11, "least_direct_gap_at": "Γ", "band_gap_with_spin_orbit_eV": null}, "structure": {"cell": {"a": 6.497, "b": 8.425, "c": 13.117, "beta": 100.37}, "sites": [["Re", "2a", 0, 0, 0], ["C", "4e", 0.0027, 0.1284, 0.6344], ["C", "4e", 0.325, 0.1601, 0.2323], ["C", "4e", 0.3697, 0.1721, 0.5448], ["P", "4e", 0.1838, 0.2211, 0.1067], ["H", "4e", 0.095, 0.5922, 0.9384], ["H", "4e", 0.096, 0.6777, 0.8145], ["H", "4e", 0.089, 0.0267, 0.672], ["H", "4e", 0.2139, 0.1056, 0.2749], ["H", "4e", 0.2913, 0.1344, 0.4681], ["H", "4e", 0.3984, 0.2619, 0.2757], ["H", "4e", 0.4275, 0.0681, 0.5911], ["H", "4e", 0.4434, 0.073, 0.2217], ["H", "4e", 0.4992, 0.2499, 0.5357], ["Cl", "4e", 0.1855, 0.6951, 0.6072], ["Cl", "4e", 0.2514, 0.5044, 0.393]], "relaxed_in": "r²SCAN+rVV10", "starting_structure": "a measured one from the Crystallography Open Database"}, "ground_state": {"method": "r²SCAN+rVV10", "program": "dft", "energy_above_hull_meV_per_atom": 3, "band_gap_eV": 1.51, "band_gap_with_spin_orbit_eV": 1.39, "magnetic_order": "ferromagnetic", "kind_of_order_is_decided_in_this_method": false}, "notes_on_the_results": {"notes": ["The valence top is in the majority spin, and the conduction bottom in the other.", "HSE06 with spin–orbit coupling isn't set up here for magnets. The change that the coupling makes in r²SCAN+rVV10 would leave a gap of 2.46 eV, but what it does to this partly filled shell there needn't hold in HSE06.", "The remaining notes are on the crystal's structure and ground state.", "The magnetic order is undecided, since the lowest states are too close to rank with confidence.", "The gap depends on the order: in r²SCAN+rVV10 and on the same k-points, another state, with opposed spins and no net moment, has a gap that is 0.06 eV wider."]}, "run_times": {"this_property": ["HSE06 single point with band energies (62 atoms, 18 k-points, bands at 7 k-points, spin-polarised): 68 s on 32 vCPUs (Intel Xeon)."]}}